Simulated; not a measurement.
{"formula": "Rb2LiMnBr5", "space_group": "Cmc2_1", "property": "magnetic ordering temperature, exchange couplings and magnons", "method": {"name": "r²SCAN+U+rVV10 (U = 1.7 eV on Mn) fit to collinear orders' energies, with a classical Monte Carlo", "program": "The DFT code and UppASD 6.0.2", "known_error": "On oxides and fluorides with a U it was mostly too low, and came within a quarter of the measured ordering temperature for 7 of 9 in our first test but only 1 of 11 in a second, where it gave 0.1 to 2 times the measured one, and it was far too high for a ferromagnetic iodide."}, "notes": ["These values belong to the calculated collinear order, which may well not be the real one, and another order would have others.", "The couplings are from the energies of collinear orders, with the relaxed crystal held. 15 runs were made, in cells of up to 72 atoms. The k-meshes have 18 to 81 points.", "The model leaves out anisotropy, which can hold a collinear order against a small gain.", "The Curie–Weiss temperature is much rougher than an ordering temperature, and can have the wrong sign where couplings compete.", "A coupling's neighbours are the number of such pairs that an atom of its first site has, on average.", "With the same couplings, quantum spins S would have mean-field and Curie–Weiss temperatures (S + 1)/S times as large as these classical ones.", "With a U the couplings and magnons may still be too strong. Classical spins order too low, which can hide that in the temperature.", "The remaining notes are on the crystal's structure and ground state.", "In our tests on five chlorides and bromides, the gap in r²SCAN with a U was up to 1.5 eV too narrow.", "r²SCAN+U+rVV10 can choose the wrong magnetic order, or give one to a crystal that really has none."], "caution": "Some of these results are doubtful; see the notes after them.", "structure": {"cell": {"a": 4.221, "b": 19.412, "c": 13.55}, "sites": [["Rb", "4a", 0, 0.1103, 0], ["Rb", "4a", 0, 0.1303, 0.3795], ["Li", "4a", 0, 0.4342, 0.2421], ["Mn", "4a", 0, 0.2085, 0.6671], ["Br", "4a", 0, 0.0709, 0.6419], ["Br", "4a", 0, 0.284, 0.0357], ["Br", "4a", 0, 0.3069, 0.3048], ["Br", "4a", 0, 0.3416, 0.6864], ["Br", "4a", 0, 0.4994, 0.3944]], "relaxed_in": "r²SCAN+U+rVV10 (U = 1.7 eV on Mn)", "starting_structure": "a calculated one from the Alexandria database"}, "values": {"neel_temperature_K": null, "mean_field_temperature_K": null, "curie_weiss_temperature_K": -5.7, "model_keeps_the_order": false, "magnon_bandwidth_meV": null, "mean_spins_with_what_they_induce_μB": {"Mn": 5.0}, "chief_couplings": [{"pair": "Mn–Mn", "distance_Å": 4.22, "neighbours": 2, "spins": "opposed", "J_meV": -0.56}, {"pair": "Mn–Mn", "distance_Å": 7.28, "neighbours": 4, "spins": "half opposed", "J_meV": 0.0}, {"pair": "Mn–Mn", "distance_Å": 8.44, "neighbours": 2, "spins": "parallel", "J_meV": -0.09}, {"pair": "Mn–Mn", "distance_Å": 9.41, "neighbours": 4, "spins": "half opposed", "J_meV": -0.04}, {"pair": "Mn–Mn", "distance_Å": 9.93, "neighbours": 4, "spins": "half opposed", "J_meV": -0.01}]}, "ground_state": {"method": "r²SCAN+U+rVV10", "program": "dft", "energy_above_hull_meV_per_atom": 21, "magnetic_order": "antiferromagnetic"}, "notes_on_the_results": {"notes": ["They are fitted to E = −Σ J e·e over pairs of unit vectors, so a positive J favours parallel spins. There are 5 couplings, out to 9.9 Å, which take in those of longer bonds. The fit misses the energies by 0.00 meV per spin, where those energies span 1.2 meV per spin.", "All of one atom's couplings add up to: Mn +0.93 meV. In such a sum each counts as positive where it favours this order. In the model, parallel spins lie 1.2 meV per spin above this order, with the structure held.", "Cooled in UppASD, the model ends in a spiral or canted state, 0.04 meV per spin below this order. That gain is 7.1% of the cooled state's energy. In that state the Mn–Mn pairs at 4.22 Å that are opposed in this order have a mean cosine of −0.90, and the Mn–Mn pairs at 9.41 Å that are parallel in this order have a mean cosine of −0.62.", "In a classical Monte Carlo (UppASD) the cooled state orders at 0.77 K, against 3.9 K in mean field. Since that state isn't the collinear order that was calculated, neither of its temperatures is given as a value. In one direction its order has next to no stiffness, since its layers or chains are hardly coupled or since couplings cancel, and a lone layer or chain of such spins never quite orders. So the Monte Carlo's figure is only an estimate: the temperature at which the order spreads across the finite sample that was simulated, or across one of its layers. Whether and where the real crystal orders would depend on its anisotropy and on quantum fluctuations, which are left out."]}, "run_times": {"this_property": ["r²SCAN+U+rVV10 single point, 9 runs (spin-polarised): from 4.2 min (36 atoms, 36 k-points) to 7.5 min (36 atoms, 40 k-points) on 4 vCPUs (Intel Xeon), summing to 50 min.", "r²SCAN+U+rVV10 single point, 6 runs (spin-polarised): from 1.8 min (72 atoms, 18 k-points) to 5.8 min (54 atoms, 24 k-points) on 16 vCPUs (Intel Xeon), summing to 20 min.", "UppASD, classical Heisenberg Monte Carlo temperature scan with the model's ground state (4 spins and 32 couplings per cell, supercells of some thousands of spins): 54 s on 16 vCPUs (Intel Xeon).", "Together these used 9.1 vCPU-hours."]}}